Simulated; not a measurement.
{"formula": "C3H11Br3InNSi", "space_group": "P2_1/c", "property": "band gap", "method": {"name": "HSE06, without phonons or spin–orbit coupling, but for the values that name the coupling", "program": "dft", "known_error": "In our tests on crystals of molecules or rare-gas atoms, HSE06's gap was 2 to 4.6 eV narrower than our G₀W₀'s and 3.8 narrower than one measured band gap, though 0.3 above one edge of absorption."}, "notes": ["Coordinates of k are in the reciprocal axes of the conventional cell."], "values": {"band_gap_eV": 4.72, "gap_type": "direct", "valence_top_at": "Γ", "conduction_bottom_at": "Γ", "least_direct_gap_eV": 4.72, "band_gap_with_spin_orbit_eV": 4.64}, "structure": {"cell": {"a": 9.003, "b": 10.311, "c": 12.691, "beta": 106.68}, "sites": [["N", "4e", 0.1628, 0.244, 0.218], ["H", "4e", 0.0945, 0.2388, 0.138], ["H", "4e", 0.1641, 0.1513, 0.2478], ["H", "4e", 0.2624, 0.0537, 0.5691], ["H", "4e", 0.3046, -0.024, 0.6985], ["H", "4e", 0.3411, 0.1601, 0.0522], ["H", "4e", 0.4087, 0.063, 0.1704], ["H", "4e", 0.4573, 0.1275, 0.9094], ["H", "4e", 0.3979, 0.7134, 0.6303], ["H", "4e", 0.4564, 0.0216, 0.6438], ["H", "4e", 0.4572, 0.2006, 0.4084], ["H", "4e", 0.4639, 0.673, 0.3667], ["In", "4e", 0.023, 0.149, 0.8049], ["Si", "4e", 0.3601, 0.2118, 0.7188], ["C", "4e", 0.3435, 0.0509, 0.6517], ["C", "4e", 0.4171, 0.1592, 0.1364], ["C", "4e", 0.4788, 0.2128, 0.865], ["Br", "4e", 0.0232, 0.6858, 0.0632], ["Br", "4e", 0.165, 0.5476, 0.3969], ["Br", "4e", 0.2268, 0.5807, 0.8316]], "relaxed_in": "r²SCAN+rVV10", "starting_structure": "a calculated one from the Materials Project"}, "ground_state": {"method": "r²SCAN+rVV10", "program": "dft", "energy_above_hull_meV_per_atom": 51, "band_gap_eV": 3.92, "magnetic_order": "none"}, "notes_on_the_results": {"notes": ["The valence bands are as high at the zone-boundary point k = (0.5, 0, 0), to within 0.01 eV.", "The gap with spin–orbit coupling is HSE06's, less the 0.08 eV that the coupling takes from the gap in r²SCAN on this structure."]}, "run_times": {"this_property": ["HSE06 single point with band energies (80 atoms, 4 k-points, bands at 6 k-points): 53 s on 32 vCPUs (Intel Xeon).", "r²SCAN single point, 2 runs (80 atoms): 16 s (12 k-points) and 20 s (36 k-points) on 16 vCPUs (Intel Xeon).", "r²SCAN single point with band energies, 2 runs (80 atoms, 12 k-points): 16 s (bands at 11 k-points) and 32 s (bands at 38 k-points) on 16 vCPUs.", "r²SCAN+SOC single point with band energies (80 atoms, 12 k-points, with a search for the band edges over many further k-points): 2.3 min on 16 vCPUs (Intel Xeon).", "Together these used 88 vCPU-minutes.", "Of these, the runs added for a study of the band edges with spin–orbit coupling (methods run: r²SCAN, r²SCAN+SOC) used 60 vCPU-minutes.", "A calculation may also rest on runs that weren't added for it."]}}